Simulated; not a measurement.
{"formula": "Na2NiVS4", "space_group": "P-1", "property": "magnetic ground state among collinear orders", "method": {"name": "r²SCAN", "program": "dft", "known_error": "On insulators without a U in our tests, it told rightly whether a magnet has a net moment or is an antiferromagnet in 124 of 135, missed measured ordered moments by 0.4 μB on average, and gave an order to 9 of 22 that really have none. Its competing phases and elements may have used any of our builds. Put on one zero, their energies agreed within 0.13 meV per atom in nine of ten, but about one magnetic run in fifty ended in another state."}, "notes": ["The moments are spins alone, and a site's is that within a sphere whose radius is about 0.4 of its atom's shortest bond.", "A label such as S1 counts that element's sites, in the structure's order.", "r²SCAN's large moments can open a gap in a chalcogenide or pnictide of Fe, Co or Ni that is really a metal, as FeSe is, though a real gap may also be over twice as wide."], "caution": "Some of these results are doubtful; see the notes after them.", "values": {"magnetic_order": "antiferromagnetic", "kind_of_order_is_decided_in_this_method": true, "net_moment_μB_per_formula_unit": 0.0, "site_moments_μB": {"Ni": [0.83, -0.83], "V": [0.17, -0.17], "S1": [0.04, -0.04], "S2": [0.04, -0.04], "S4": [0.05, -0.05], "S3": [0.05, -0.05]}, "list_of_orders_from_another_structure_or_filling": [{"order": "spins opposed in all of the Ni–Ni pairs at 5.32 Å, 1/4 at 6.27 Å and half at 6.57 Å", "energy_meV_per_magnetic_atom": -3.1}, {"order": "spins opposed in all of the Ni–Ni pairs at 5.32 Å, 3/4 at 6.27 Å and half at 6.57 Å", "energy_meV_per_magnetic_atom": -3.0}, {"order": "spins opposed in none of the Ni–Ni pairs at 5.32 Å, half at 6.27 Å and none at 6.57 Å", "energy_meV_per_magnetic_atom": 0.0}, {"order": "parallel spins", "energy_meV_per_magnetic_atom": 0}, {"order": "the ground state's order (spins opposed in none of the Ni–Ni pairs at 5.32 Å, all at 6.27 Å and none at 6.57 Å)", "energy_meV_per_magnetic_atom": 0.1}]}, "structure": {"cell": {"a": 5.368, "b": 6.265, "c": 10.799, "alpha": 89.83, "beta": 82.6, "gamma": 72.83}, "sites": [["Na", "2i", 0.0231, 0.2544, 0.1321], ["Na", "2i", 0.3912, 0.8062, 0.5988], ["Ni", "2i", 0.0507, 0.7233, 0.26], ["V", "2i", 0.4592, 0.27, 0.745], ["S", "2i", 0.1946, 0.9852, 0.345], ["S", "2i", 0.2099, 0.4137, 0.6051], ["S", "2i", 0.2207, 0.1282, 0.8802], ["S", "2i", 0.4174, 0.4717, 0.1726]], "relaxed_in": "r²SCAN", "starting_structure": "a calculated one, made by putting other elements into a structure from the Materials Project or the Crystallography Open Database and relaxing it with the learned potential PET-OMat"}, "ground_state": {"method": "r²SCAN", "program": "dft", "energy_above_hull_meV_per_atom": 27}, "notes_on_the_results": {"notes": ["By their coarse meshes of k-points, the list's energies can be several meV off.", "The runs in the list of orders had another structure, spin state or filling of the orbitals than the ground state, so their energies don't measure the coupling of its spins.", "The crystal's relaxation began in space group Fddd with 16 atoms in the primitive cell, and didn't keep that symmetry.", "Spins are parallel out to 5.37 Å, and opposed in all of the Ni–Ni pairs at 5.92 Å and in all at 6.12 Å. The spins form alternating (001) layers, 5.1 to 5.6 Å apart.", "This is the lowest state found from seven collinear starts. The list's distances and energies, per Ni, are from rougher runs with fewer k-points, on the structure to which parallel spins first relaxed. With the two compared states relaxed and with the full k-points, this state lies 3.6 meV per Ni below parallel spins. The order that is lowest in the list ends 1.2 meV per Ni above this one. The list leaves out further states, from +3.9 up.", "Parallel spins gain 204 meV per Ni by a distortion that changes the crystal's symmetry, to which an opposed order led, and the comparison allows for that."]}}